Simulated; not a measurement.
{"formula": "EuCu4Al8", "space_group": "I4/mmm", "property": "magnetic ground state among collinear orders", "method": {"name": "r²SCAN", "program": "dft", "known_error": "On compounds whose moments are Eu's in our tests, it told rightly whether a magnet has a net moment or is an antiferromagnet in 40 of 65, gave a net moment to 25 of the 51 antiferromagnets, and gave moments to all 6 that have no magnetic order. Its competing phases and elements may have used one too. Put on one zero, their energies agreed within 0.13 meV per atom in nine of ten, but about one magnetic run in fifty ended in another state."}, "notes": ["The moments are spins alone, and a site's is that within a sphere whose radius is about 0.4 of its atom's shortest bond.", "r²SCAN puts Eu's filled 4f levels too high, which narrows the gap of a compound of divalent Eu or closes it, and its volume can be 5% too small. It also binds trivalent Eu too weakly, by about 0.6 eV for each Eu atom beyond its usual error, in our test against measurement.", "r²SCAN can choose the wrong magnetic order in a metal."], "caution": "Some of these results are doubtful; see the notes after them.", "structure": {"cell": {"a": 8.793, "c": 5.109}, "sites": [["Eu", "2a", 0, 0, 0], ["Cu", "8f", 0.25, 0.25, 0.25], ["Al", "8i", 0.3482, 0, 0], ["Al", "8j", 0.2788, 0.5, 0]], "relaxed_in": "r²SCAN", "starting_structure": "a calculated one from the Materials Project"}, "values": {"magnetic_order": "antiferromagnetic", "kind_of_order_is_decided_in_this_method": true, "net_moment_μB_per_formula_unit": 0.0, "site_moments_μB": {"Eu": [6.73, -6.73]}, "list_of_orders": [{"order": "the ground state's order (spins opposed in none of the Eu–Eu pairs at 5.12 Å and all at 6.72 Å)", "energy_meV_per_magnetic_atom": -13.1}, {"order": "spins opposed in all of the Eu–Eu pairs at 5.12 Å and half at 6.72 Å", "energy_meV_per_magnetic_atom": -3.6}, {"order": "spins opposed in none of the Eu–Eu pairs at 5.12 Å and half at 6.72 Å", "energy_meV_per_magnetic_atom": -1.6}, {"order": "parallel spins", "energy_meV_per_magnetic_atom": 0}]}, "ground_state": {"method": "r²SCAN", "program": "dft", "energy_above_hull_meV_per_atom": 0}, "notes_on_the_results": {"notes": ["By their coarse meshes of k-points, the list's energies can be several meV off.", "Spins are parallel out to 5.11 Å, and opposed in all of the Eu–Eu pairs at 6.72 Å and in none at 8.79 Å. The spins form alternating (100) layers, 4.4 Å apart.", "This is the lowest state found from four collinear starts. The list's distances and energies, per Eu, are from rougher runs with fewer k-points, on the structure relaxed from parallel spins. With the two compared states relaxed and with the full k-points, this state lies 11.9 meV per Eu below parallel spins."]}}